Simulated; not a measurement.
{"step": "Hf(N(CH3)2)4* → Hf(N(CH3)2)3* + N(CH3)2*", "face": "HfN(100)", "about": "Part of a network of reactions for the thermal atomic layer deposition of HfN on itself. The slab was cut from the crystal at rev-vdW-DF2's lattice (a = 4.529 Å), and is 6.9 Å thick, with its lowest 50% of atoms held and Hf and N outermost. In rev-vdW-DF2 it had the lowest surface energy of 6 endings with the film's own formula, of 6 low-index faces that aren't polar, each in its smallest cell. In rev-vdW-DF2's tests of this slab with Cl, CO and an adatom, a finer k-mesh than the energies' moved an energy of adsorption by up to 0.02 eV (1.1%), a wider cell (where the site was the same) by 0.01 eV (0.6%), and more held layers by 0.07 eV (3.0%), where the percentages are of those energies' mean size. Its low work function can bring the program's warning of density in the vacuum, but 7.5 Å more vacuum moved the energies of NH₃, NH₂ and Br by at most 0.001 eV (0.1% of their binding). Vibrations are taken on a rigid slab, so by the reduced mass the stretch of a bond to one of its N, other than H's, can be a quarter or more too low.", "method": "Plane-wave PAW DFT in our DFT code. rev-vdW-DF2 made the structures and vibrations, from starts that learned potentials proposed, and r²SCAN+rVV10, optB88-vdW and RPBE are single points on those structures. optB88-vdW is close kin to rev-vdW-DF2, so their agreement shows little, and RPBE has no dispersion, so it binds large fragments too weakly. A star marks what is adsorbed. Each fragment is alone in its cell on a clean face, where a film that grows is crowded and rough. Energies are electronic, with no zero-point energy unless they say so. The slab is Hf60N60, with its lowest 60 atoms held, in a cell of 1.54 nm² by 27.5 Å, with a dipole correction. Its k-mesh is 2×2 shifted for structures and 3×3 shifted for energies, which are extrapolated from a Gaussian smearing of 0.2 eV. Each energy had a search for lower electronic states. rev-vdW-DF2's also tested for a magnet, and the other methods have spin only where it found one. Wavenumbers are with the slab held still, so by the reduced mass the stretch of a bond to one of its atoms is too low, by up to about half where that atom is much the lighter. Reactants and products are each at their lowest found, and apart, from runs that aren't among those timed here. For a metal complex that any cycle doses, a whole silane, H2, O2, O3 and N2O, that is only among the forms in which it lands from the gas. Free molecules and solids were relaxed in rev-vdW-DF2 too, in cells and meshes of their own, and each method has one cutoff for them and the slab. Atoms count as bonded within 1.22 times the sum of their covalent radii plus 0.1 Å, and hollows of different stacking aren't told apart.", "search": "The learned potential PET-MAD began 18 scans and 40 guesses with the bonds half made, and refined the lowest, which it also tried at 24 other places. Another learned potential climbed from 32 copies of the lowest tops. DFT tried 1 of the lowest paths, and a lower one may exist. Moves between sites and conformers are taken to be faster than the step. One calculator jumped between all these structures, which is the likely cause of any warning on its trajectory's energy.", "known_errors": ["Against 15 barriers of small molecules on Ru, Rh, Ir and NiAl, derived from measurements (three are those of functionals that match molecular beams, one of them RPBE), the mean absolute error was 0.41 eV (46% of the mean size) in rev-vdW-DF2, 0.50 (55%) in r²SCAN+rVV10, 0.35 (39%) in optB88-vdW and 0.16 (18%) in RPBE. On average rev-vdW-DF2 put the 7 from the gas 0.56 eV (77%) too low, the 5 splittings on the surface 0.29 eV (31%) too low and the 3 recombinations 0.28 eV (22%) too high. In rev-vdW-DF2, 29 differences between them of over 0.2 eV (0.87 on average) were 58% off, and 86% had the right sign. So rev-vdW-DF2 missed our pass mark (0.2 eV and 25%, with differences under 50% off and 85% right in sign). RPBE met it. Trends between faces are barely tested. No measured case had a halogen, a precursor or a large ligand, or was on Mo or a silicide.", "In all 26 whole reactions that were checked against tabulated enthalpies (of metal halides, carbonyls and RuO₄), all four methods put the way from the gaseous precursor to the film too far uphill, by a mean 1.6 to 1.9 eV a molecule (47% to 57% of the mean size). Their spread doesn't show this error, and how it's shared among the steps is unknown.", "A random 162 steps were searched again on PET-MAD alone, about three times as hard and from another seed. In rev-vdW-DF2 its top was over 0.1 eV lower (about 14% of a typical barrier) in 24, and that much higher in 11. Only 10 of the lower ones were converged saddles that lead to the products, and those were at most 0.5 eV lower.", "As a test of the program alone, VASP made r²SCAN+rVV10 single points on the same structures for 1099 steps of smaller fragments without spin. Its barriers differed from our DFT code's by a mean 0.004 eV (0.6% of their mean size), and by at most 0.03."], "outcome": "The top is a saddle that was converged on DFT's forces, with a negative curvature along its mode. DFT relaxations from its two sides gave the structures before and after it. Those could stop at 0.05 eV/Å, so either may be a shelf and no true minimum.", "top_above_the_reactants_eV": {"rev-vdW-DF2": 0.64, "r²SCAN+rVV10": 0.58, "optB88-vdW": 0.63, "RPBE": 0.6, "range": "0.06 eV, 10% of their mean size (0.06 eV without RPBE)"}, "top_above_the_free_molecule_eV": {"rev-vdW-DF2": -2.53, "r²SCAN+rVV10": -3.24, "optB88-vdW": -2.85, "RPBE": 0.48, "range": "3.72 eV, 164% of their mean size (0.71 eV without RPBE)", "signs": "differ, but only by RPBE's"}, "reaction_energy_eV": {"rev-vdW-DF2": -0.15, "r²SCAN+rVV10": -0.3, "optB88-vdW": -0.2, "RPBE": -0.7, "range": "0.55 eV, 163% of their mean size (0.15 eV without RPBE)", "signs": "agree"}, "rates": {"about": "By transition-state theory, at kT/h over the highest in free energy of the top and the two sides, with no tunnelling, diffusion or count of equivalent paths. Where two fragments meet, a constant is per site, and is to be multiplied by both coverages. The adsorbate's atoms vibrate harmonically on a rigid slab, with imaginary modes and those under 50 cm⁻¹ raised to that, which understates the entropy of what is loosely bound.", "°C": [200, 300, 400], "forward": {"rev-vdW-DF2_zero_point_change_to_the_top_eV": -0.06, "rev-vdW-DF2_prefactor_over_the_top_at_300_°C_per_s": "6.7e+12", "log10_rate_constant_per_s": {"rev-vdW-DF2": [6.6, 7.8, 8.5], "r²SCAN+rVV10": [7.3, 8.3, 9.0], "optB88-vdW": [6.8, 7.9, 8.7], "RPBE": [7.1, 8.1, 8.9], "range": [0.7, 0.5, 0.5], "range_without_RPBE": [0.7, 0.5, 0.5]}}, "backward": {"rev-vdW-DF2_zero_point_change_to_the_top_eV": 0.05, "rev-vdW-DF2_prefactor_over_the_top_at_300_°C_per_s": "9.2e+10", "log10_rate_constant_per_s": {"rev-vdW-DF2": [2.1, 3.6, 4.7], "r²SCAN+rVV10": [1.1, 2.8, 4.0], "optB88-vdW": [1.7, 3.2, 4.4], "RPBE": [-3.3, -0.9, 0.9], "range": [5.4, 4.5, 3.8], "range_without_RPBE": [1.0, 0.8, 0.7]}}, "from_the_gas": {"about": "Of an ideal gas that is trapped at every collision, and then either leaves or takes this step, on 15 sites a nm².", "collisions_per_site_and_s_at_10_Pa": [4300.0, 3900.0, 3600.0], "log10_chance_per_collision": {"rev-vdW-DF2": [0.0, 0.0, 0.0], "r²SCAN+rVV10": [0.0, 0.0, 0.0], "optB88-vdW": [0.0, 0.0, 0.0], "RPBE": [-15.6, -14.6, -13.8], "range": [15.6, 14.6, 13.8], "range_without_RPBE": [0.0, 0.0, 0.0]}}}, "in_rev-vdW-DF2": {"apart": {"Hf(N(CH3)2)4*": "Hf to 4 Hf and 1 N; N to 1 Hf (×3)", "Hf(N(CH3)2)3*": "Hf to 4 Hf and 1 N; N to 1 Hf (×2)", "N(CH3)2*": "N to 1 Hf"}, "along_the_path": {"before": {"eV_against_the_top_on_the_structures_mesh": -0.61, "parting_Hf1–N33_Å": 2.4, "bonded": "Hf to 4 Hf and 1 N; N to 1 Hf (×3)"}, "top": {"eV_against_the_top_on_the_structures_mesh": 0.0, "parting_Hf1–N33_Å": 3.54, "bonded": "Hf to 4 Hf and 1 N; N to 1 Hf (×3)"}, "after": {"eV_against_the_top_on_the_structures_mesh": -0.61, "parting_Hf1–N33_Å": 5.44, "bonded": "Hf to 4 Hf and 1 N; N to 1 Hf (×3)"}}, "at_the_top": {"bonds_to_the_slab_Å": {"Hf1–N(s)": [2.25], "Hf1–Hf(s)": [3.11, 3.24, 3.25, 3.35], "N15–Hf(s)": [2.31], "N24–Hf(s)": [2.31], "N33–Hf(s)": [2.25]}, "own_bonds_Å": {"Hf1–C2": 2.82, "Hf1–N6": 2.05, "C2–N6": 1.45, "N6–C7": 1.44, "Hf1–N15": 2.21, "C11–N15": 1.47, "N15–C16": 1.47, "Hf1–N24": 2.25, "C20–N24": 1.47, "Hf1–C25": 2.81, "N24–C25": 1.47, "C29–N33": 1.46, "N33–C34": 1.45}, "bader_charge_e": -0.86, "bader_charges_e": {"Hf1": 1.82, "C2": 0.32, "N6": -1.16, "C7": 0.36, "C11": 0.3, "N15": -1.21, "C16": 0.3, "C20": 0.33, "N24": -1.22, "C25": 0.26, "C29": 0.32, "N33": -1.16, "C34": 0.34}, "work_function_eV": {"clean": 2.87, "with_it": 2.55}, "d_band_centre_of_the_bonded_atoms_when_clean_eV": 1.44, "largest_move_of_a_slab_atom_Å": 0.28, "wavenumbers_cm-1": "137i 50 61 71 78 87 95 105 117 127 132 146 155 159 172 187 191 217 221 223 232 248 251 255 265 270 274 289 293 319 327 335 343 393 424 469 481 491 500 890 899 910 916 1017 1022 1026 1045 1058 1060 1061 1064 1088 1095 1105 1111 1113 1116 1117 1150 1186 1191 1197 1234 1361 1368 1376 1383 1384 1386 1390 1392 1396 1407 1410 1412 1414 1421 1426 1428 1432 1434 1441 1443 1444 1455 1460 1464 2751 2784 2801 2820 2823 2824 2836 2849 2852 2858 2864 2867 2870 2873 2883 2894 2895 2903 2914 2967 2981 2988 3003 3034", "structure_Å": "Hf1 0.00 0.00 2.28; C2 0.26 -0.12 5.08; H3 -0.53 0.59 4.74; H4 0.98 0.48 5.67; H5 -0.24 -0.83 5.77; N6 0.89 -0.78 3.95; C7 2.03 -1.57 4.36; H8 1.76 -2.37 5.08; H9 2.50 -2.04 3.49; H10 2.80 -0.94 4.86; C11 2.52 1.66 2.83; H12 2.50 1.66 3.93; H13 3.20 2.49 2.51; H14 2.94 0.70 2.48; N15 1.17 1.87 2.27; C16 0.66 3.11 2.87; H17 0.52 3.02 3.96; H18 -0.30 3.39 2.42; H19 1.38 3.94 2.69; C20 -2.56 2.13 2.96; H21 -2.18 3.01 2.43; H22 -2.26 2.20 4.02; H23 -3.66 2.16 2.91; N24 -2.07 0.89 2.33; C25 -2.70 -0.24 3.02; H26 -2.18 -1.19 2.78; H27 -3.75 -0.39 2.71; H28 -2.68 -0.11 4.12; C29 -0.05 -3.72 2.91; H30 -0.08 -3.24 3.91; H31 0.89 -3.43 2.43; H32 -0.04 -4.82 3.08; N33 -1.18 -3.33 2.08; C34 -2.39 -3.68 2.80; H35 -2.45 -3.17 3.79; H36 -3.31 -3.40 2.25; H37 -2.46 -4.77 3.01; Hf(s) -1.28 -2.22 0.12; Hf(s) 1.05 1.79 -0.04; Hf(s) 1.83 -1.36 -0.03; Hf(s) -2.13 0.96 0.02; N(s) -0.18 -0.16 0.05"}}, "notes": ["Whatever has over nine atoms other than H is in a wider cell than the rest. Each energy is taken against its own cell's clean slab."], "run_times": ["a search for a fragment's poses with the learned potential PET-MAD (157 atoms): 3,735 s on 16 vCPUs (Intel Xeon).", "a search for a step's saddles with the learned potential PET-MAD (157 atoms): 3,121 s on 16 vCPUs (Intel Xeon).", "rev-vdW-DF2 search for a saddle and its ends in our DFT code, with the learned potential PET-MAD choosing the steps (157 atoms): 4,804 s on 16 vCPUs (Intel Xeon).", "rev-vdW-DF2 relaxation of a slab in our DFT code (120 atoms): 125 s on 16 vCPUs (AMD EPYC).", "a run of our DFT code that needed more memory, 2 runs (120 to 157 atoms): 345 to 358 s each on 16 vCPUs (AMD EPYC, Intel Xeon).", "rev-vdW-DF2 single point on a slab in our DFT code, with a search for lower electronic states, 2 runs (120 to 157 atoms): 592 to 1,102 s each on 32 vCPUs (AMD EPYC, Intel Xeon).", "r²SCAN+rVV10 single point on a slab in our DFT code, with a search for lower electronic states, 2 runs (120 to 157 atoms): 632 to 994 s each on 16 vCPUs (AMD EPYC, Intel Xeon).", "optB88-vdW single point on a slab in our DFT code, with a search for lower electronic states, 2 runs (120 to 157 atoms): 304 to 323 s each on 16 vCPUs (AMD EPYC, Intel Xeon).", "RPBE single point on a slab in our DFT code, with a search for lower electronic states, 2 runs (120 to 157 atoms): 226 to 265 s each on 16 vCPUs (AMD EPYC, Intel Xeon).", "rev-vdW-DF2 single point on a slab in our DFT code, with a search for lower electronic states (120 atoms): 122 s on 16 vCPUs (AMD EPYC).", "searches for saddles and their ends with a learned potential, and not DFT (157 atoms): 38 s on one shared H100.", "rev-vdW-DF2 force constants of an adsorbate by finite differences in our DFT code, 7 runs (157 atoms): 1,417 to 3,755 s each on 16 vCPUs (AMD EPYC, Intel Xeon)."]}